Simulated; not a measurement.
{"material": "amorphous Si₉₃Al₇ oxynitride with 61% N", "nominal_atomic_percent": {"Al": 2.79, "N": 36.66, "O": 23.44, "Si": 37.11}, "how_its_cells_were_made": "The learned potential PET-MAD-S 1.6 cooled 6 melts of about 101 atoms (starting temperature 4000 to 4400 K) at 88 to 96 K/ps, with its pressure corrected to DFT's, to 45% of their starting temperature, and then to 300 K in a few ps. VASP, in r²SCAN+rVV10 without spin, then relaxed each glass's atoms and volume at 0 K. Springs kept the hot anions from pairing. So fast a quench leaves more disorder than a real glass has, and the composition may really crystallise or unmix.", "cell": "Number 3 of 6. One cell's values scatter about the glass's.", "atoms_in_the_cell": {"Al": 3, "N": 37, "O": 25, "Si": 38}, "structure": {"method": "A learned potential's quench, last relaxed in r²SCAN+rVV10 by our DFT code.", "cubic_cell_side_angstrom": 10.647, "positions_angstrom": {"Al": [[3.76, 4.64, 8.73], [7.23, 1.35, 7.65], [0.69, 5.06, 8.19]], "N": [[4.32, 8.54, 7.01], [7.14, 4.9, 8.84], [8.64, 2.92, 10.41], [9.29, 7.06, 1.63], [4.92, 4.23, 10.16], [9.06, 1.75, 2.34], [6.39, 2.45, 1.27], [2.78, 1.45, 5.45], [3.84, 3.06, 7.59], [2.05, 10.4, 0.29], [4.27, 1.48, 10.21], [8.54, 4.38, 2.32], [6.63, 1.46, 3.79], [8.97, 3.15, 4.74], [6.36, 0.26, 6.44], [6.04, 9.31, 4.11], [1.58, 9.51, 8.25], [1.15, 8.27, 2.33], [10.4, 5.83, 3.9], [0.37, 9.23, 4.81], [8.38, 2.77, 7.47], [10.49, 0.96, 9.35], [4.05, 2.07, 3.08], [1.22, 0.65, 3.05], [0.62, 2.58, 0.77], [4.94, 10.63, 1.79], [0.88, 5.59, 1.27], [9.65, 9.02, 8.79], [0.11, 4.46, 6.44], [5.43, 6.95, 9.75], [0.52, 3.37, 3.11], [2.12, 5.2, 9.33], [1.11, 7.75, 10.24], [3.16, 9.85, 3.68], [4.2, 0.11, 7.95], [4.8, 7.87, 2.03], [3.37, 4.16, 4.79]], "O": [[4.81, 4.99, 2.67], [8.3, 7.06, 8.46], [4.46, 6.75, 5.11], [7.3, 6.79, 3.33], [4.23, 9.23, 10.34], [0.38, 6.8, 7.79], [9.67, 10.62, 6.75], [10.49, 3.79, 9.0], [3.32, 6.59, 0.72], [4.02, 5.75, 7.4], [6.94, 5.66, 0.86], [7.76, 8.66, 0.02], [6.63, 9.02, 8.32], [10.13, 9.6, 0.84], [6.39, 6.79, 6.78], [8.4, 8.57, 5.15], [6.45, 2.34, 9.05], [8.49, 0.31, 4.68], [8.32, 5.23, 6.42], [2.14, 1.51, 8.71], [2.8, 3.92, 1.83], [1.87, 6.38, 5.67], [8.13, 9.22, 2.57], [8.01, 0.34, 8.79], [2.77, 6.31, 3.31]], "Si": [[6.09, 5.49, 10.11], [8.11, 2.91, 1.38], [3.78, 3.74, 3.11], [6.68, 0.09, 4.82], [8.33, 1.78, 3.89], [8.01, 8.53, 9.06], [9.59, 9.74, 5.38], [7.82, 3.38, 8.97], [0.18, 6.75, 2.36], [4.67, 7.79, 0.25], [3.72, 1.63, 8.54], [7.47, 8.34, 3.79], [1.82, 6.21, 10.6], [9.51, 10.65, 8.38], [3.11, 9.53, 7.6], [4.8, 6.92, 6.7], [3.86, 0.01, 0.41], [3.16, 5.86, 4.84], [0.46, 8.15, 8.67], [5.53, 9.76, 7.42], [1.04, 9.02, 0.78], [4.0, 6.37, 2.27], [3.3, 2.88, 5.98], [0.41, 5.76, 5.45], [5.54, 1.49, 2.44], [4.68, 9.34, 2.97], [7.98, 5.98, 2.03], [2.82, 0.96, 3.84], [8.85, 8.67, 1.22], [9.75, 4.18, 3.54], [0.19, 1.83, 2.33], [9.13, 3.79, 6.34], [1.21, 3.96, 1.63], [1.38, 9.54, 3.55], [7.51, 5.99, 7.59], [10.3, 2.57, 10.01], [5.47, 2.66, 10.44], [1.39, 0.29, 9.41]]}}, "density": {"method": "The volume that VASP's r²SCAN+rVV10 gave after the learned potential's quench.", "known_error": "It was 4% from the measured density (root mean square) in 45 oxide glasses and dense films.", "g_per_cm3": 2.84}, "thermal_conductivity": {"method": "Calculated by the harmonic theory of Allen and Feldman, in r²SCAN+rVV10 without spin, by our plane-wave PAW DFT code. That relaxed the cell's atoms again at its volume, to 0.003 eV/Å, and found its force constants by perturbation theory, at 500 eV and Γ. They were interpolated to 4×4×4 wavevectors, with the long-ranged forces of the Born charges. A mode's diffusivity sums its couplings to the others by the heat flux, and we gave that sum's delta function a Gaussian's standard deviation of 1.7 meV, which is four spacings of the lower half of the modes. The modes have Bose–Einstein statistics, and the structure is frozen at every temperature. Anharmonicity, the long free paths of sound waves, any electrons' heat and a film's interfaces are left out.", "known_error": "It usually reads low, and it failed its check on films. For about 55 bulk oxide glasses at room temperature, it gave a median 0.8 of the measured value, and 0.65 to 1.1 for eight in ten. About a quarter of those were measured as diffusivities, which we multiplied by our own heat capacities. For 19 oxide and nitride films the median was 0.8 too, but that range was 0.5 to 1.6, and it predicted the changes between one laboratory's films no better than assuming none. In–Zn and In–Ga–Zn oxides read 0.45 to 0.75, and no oxide of Hf or Zr could be checked. Other temperatures are nearly unchecked, and the cold values can be much lower still, as Si₃N₄'s was at 100 K.", "cautions": ["Some of these results are doubtful; see the notes after them."], "at_300_k_w_per_m_k": 1.2, "along_x_y_and_z_at_300_k_w_per_m_k": [1.09, 1.34, 1.16], "by_temperature_w_per_m_k": {"100 K": 0.456, "150 K": 0.724, "200 K": 0.928, "250 K": 1.08, "300 K": 1.2, "400 K": 1.35, "500 K": 1.45, "600 K": 1.51}, "notes_on_the_results": {"cautions": ["In this cell, halving or doubling the Gaussian changes the value at 100 K by 10%."]}}, "dielectric_response": {"method": "Perturbation theory in r²SCAN+rVV10 by our DFT code, on a shifted 2×2×2 mesh, with the ions' part from the harmonic modes at Γ. One soft mode can dominate that part in a cell.", "known_error": "These weren't themselves checked against measurements. In 356 oxide cells both constants were a median 2% above those of a method in VASP, whose static constant erred by about 25% against measured oxides. That one was 1.6 to 1.8 times too high for five of nine films with much La or Zr, and only 0.4 to 0.6 of the four highest measured constants, those of Nb₂O₅, SrTa₂O₆, LaLuO₃ and a bismuth borate.", "electronic_dielectric_constant": 3.41, "static_dielectric_constant": 7.06, "mean_born_charges_e": {"Al": 2.81, "N": -2.26, "O": -1.91, "Si": 3.23}}, "run_times": ["r²SCAN+rVV10 relaxation, perturbation theory with a field and Allen–Feldman sums in our DFT code (103 atoms): 417 s on 16 vCPUs (AMD EPYC)."]}